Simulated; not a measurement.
{"material": "amorphous Si₉₄La₆ oxide", "family": "silicate glasses and oxynitrides", "design": {"base": "Si", "second": "La", "second_percent": 6, "third": null, "third_percent": 0, "fourth": null, "fourth_percent": 0, "nitrogen": 0}, "nominal_atomic_percent": {"La": 2.02, "O": 66.33, "Si": 31.65}, "method": "One cell of this glass, which learned potentials quenched from the melt and DFT then relaxed. One cell's values scatter about the glass's. Springs kept the hot anions from pairing. So fast a quench leaves more disorder than a real glass has, and the composition may really crystallise or unmix. VASP then calculated the cells in r²SCAN+rVV10 at one k-point, without spin. A cell counts as relaxed if no force is over 0.15 eV/Å. A learned potential proposes how the ions follow a strain or a field, and directions in which it slides are pinned. That can leave one cell's modulus a fifth too high. The moduli are Voigt's averages, an upper bound. Neighbours are counted within 1.32 times the cation's usual distance to its three nearest anions, and their means are over the cations. The mean bond length averages each kind of bond's median. The formation energy is from the elements' crystals and molecules, whose runs had their own cutoff and k-meshes, with no correction. The electrons' responses are plain r²SCAN's. The spectrum is of independent electrons on a finer mesh, with the empty bands raised by HSE06's shift. Tauc's line is fitted where α is 30,000 to 200,000 per cm, and no gap is given where it ends well below the cells' lowest transitions. The index is at 633 nm, from ε∞ in a finite field, with that spectrum's dispersion.", "check_against_measurements": {"summary": "Against measurements on dense films and bulk glasses of oxides and oxynitrides, this method's mean error, and its root-mean-square error in a change, were: density 1% low and 5% (45 cases); Young's modulus 18% low and 21% (29 cases); index 1% high and 3% (34 cases); dielectric constant κ 3% low and 37% (76 cases); Tauc gap 13% low and 23% (31 cases, and 1 with no value). Over amorphous materials of all sorts, they were 1% high and 2% for 50 bond lengths, and 1% high and 13% for 53 coordination numbers. No formation energy or thermal conductivity was compared.", "properties": {"density": {"bar": "met", "least_change_taken_as_resolved": "12%"}, "Young's modulus": {"bar": "missed, with an error in a change of 21% (23% among films), against a bar of 11% and 64% for predicting no change", "least_change_taken_as_resolved": "26%"}, "refractive index": {"bar": "missed, with an error in a change of 4.1% among films, against a bar of 3.5% and 19% for predicting no change", "least_change_taken_as_resolved": "7%"}, "dielectric constant κ": {"bar": "missed, with an error in a change of 37% (45% among films), against a bar of 15% and 90% for predicting no change", "least_change_taken_as_resolved": "57%"}, "Tauc gap": {"bar": "missed, with an error in a change of 23%, against a bar of 9% and 39% for predicting no change", "least_change_taken_as_resolved": "26%"}, "mean bond length": {"bar": "missed, with an error in a change of 2.7% among films, against a bar of 2% and 22% for predicting no change", "least_change_taken_as_resolved": "4%"}, "mean coordination number": {"bar": "missed, with an error in a change of 13% (15% among films), against a bar of 10% and 69% for predicting no change", "least_change_taken_as_resolved": "17%"}}}, "atoms_in_the_cell": {"La": 2, "O": 67, "Si": 32}, "density_g_per_cm3": 2.464, "youngs_modulus_gpa": 73.429, "mean_coordination": 4.0, "mean_bond_length_angstrom": 1.658, "formation_energy_ev_per_atom": -3.006, "bulk_modulus_gpa": 52.634, "shear_modulus_gpa": 28.966, "failures": [], "structure_from_the_learned_potential": {"cubic_cell_side_angstrom": 11.485, "positions_angstrom": {"La": [[8.145, 4.657, 2.212], [1.209, 10.815, 9.709]], "O": [[1.557, 1.151, 2.581], [2.455, 4.926, 7.126], [3.27, 7.981, 1.769], [0.754, 3.639, 2.749], [1.937, 3.515, 0.399], [10.058, 9.031, 0.606], [5.466, 9.313, 6.733], [10.904, 2.22, 6.744], [10.671, 6.99, 10.658], [8.133, 6.464, 6.792], [2.061, 8.221, 8.505], [4.186, 7.883, 10.022], [0.961, 6.966, 6.439], [0.003, 4.728, 7.872], [9.26, 5.517, 9.141], [6.695, 2.661, 6.332], [10.453, 11.17, 6.168], [2.122, 10.451, 3.973], [10.742, 1.942, 1.48], [5.269, 3.244, 4.138], [5.291, 6.814, 7.816], [5.922, 4.844, 2.115], [11.327, 4.498, 10.589], [6.52, 0.165, 2.18], [6.931, 4.759, 8.34], [3.448, 7.762, 6.208], [8.296, 7.134, 4.194], [5.985, 11.043, 4.768], [1.797, 7.885, 11.143], [1.526, 9.572, 6.398], [0.61, 8.057, 1.998], [4.739, 9.812, 2.898], [7.257, 4.855, 4.848], [7.516, 1.703, 8.75], [3.354, 4.092, 2.577], [8.41, 10.016, 7.869], [6.166, 9.524, 9.447], [2.427, 5.894, 9.617], [5.977, 7.195, 5.342], [5.16, 4.708, 6.344], [7.727, 2.513, 2.123], [1.304, 0.643, 5.859], [0.384, 1.952, 10.454], [7.307, 9.38, 3.156], [10.99, 1.642, 4.174], [8.589, 8.51, 9.99], [11.202, 11.294, 11.343], [9.123, 4.087, 6.944], [3.508, 10.404, 9.704], [4.909, 9.613, 0.318], [9.303, 1.772, 10.785], [0.08, 10.541, 2.353], [8.173, 0.613, 6.355], [3.65, 11.076, 6.031], [5.098, 2.325, 1.703], [2.043, 3.384, 9.283], [5.764, 0.382, 7.279], [4.423, 4.451, 8.821], [8.611, 9.526, 5.388], [2.628, 10.494, 1.407], [1.73, 5.835, 1.497], [9.909, 8.802, 3.196], [6.741, 1.509, 11.335], [0.094, 4.546, 5.545], [8.102, 11.064, 10.223], [11.103, 9.326, 9.553], [9.062, 5.175, 0.289]], "Si": [[7.401, 6.422, 5.338], [2.835, 4.638, 8.694], [5.466, 5.198, 7.857], [1.602, 11.023, 2.549], [10.885, 9.125, 1.966], [10.046, 5.51, 10.573], [7.773, 9.749, 9.359], [6.559, 1.632, 1.473], [0.239, 2.09, 2.766], [2.019, 8.117, 6.885], [4.921, 3.687, 2.579], [3.909, 9.463, 1.57], [10.139, 8.514, 10.538], [6.08, 3.797, 5.385], [2.651, 7.466, 9.828], [1.852, 7.406, 1.23], [8.919, 10.671, 6.482], [8.531, 8.754, 3.978], [0.957, 5.377, 6.689], [7.045, 1.374, 7.229], [1.955, 4.274, 1.827], [10.712, 1.301, 11.454], [8.393, 5.236, 7.855], [7.893, 1.17, 10.262], [11.228, 1.037, 5.682], [2.163, 10.798, 5.535], [4.705, 9.447, 10.183], [6.152, 10.512, 3.237], [5.038, 7.777, 6.531], [1.027, 3.428, 10.554], [10.69, 3.806, 6.761], [5.223, 10.818, 6.181]]}}, "structure_relaxed_by_dft": {"cubic_cell_side_angstrom": 11.486, "positions_angstrom": {"La": [[8.087, 4.783, 2.211], [1.302, 10.789, 9.943]], "O": [[1.53, 1.146, 2.541], [2.424, 4.97, 7.139], [3.294, 7.995, 1.795], [0.757, 3.651, 2.746], [1.937, 3.51, 0.387], [10.116, 8.973, 0.572], [5.442, 9.3, 6.761], [10.913, 2.223, 6.745], [10.759, 6.983, 10.543], [8.108, 6.452, 6.806], [2.082, 8.222, 8.51], [4.208, 7.853, 10.033], [0.91, 7.001, 6.461], [11.462, 4.745, 7.884], [9.217, 5.48, 9.171], [6.696, 2.647, 6.322], [10.462, 11.171, 6.13], [2.148, 10.46, 3.954], [10.713, 1.975, 1.491], [5.263, 3.216, 4.132], [5.261, 6.793, 7.818], [5.868, 4.882, 2.144], [11.296, 4.456, 10.592], [6.585, 0.231, 2.243], [6.902, 4.736, 8.337], [3.42, 7.752, 6.208], [8.263, 7.126, 4.202], [6.014, 11.02, 4.795], [1.829, 7.932, 11.156], [1.531, 9.59, 6.38], [0.631, 8.04, 2.016], [4.725, 9.912, 2.876], [7.231, 4.852, 4.853], [7.518, 1.711, 8.752], [3.338, 4.06, 2.585], [8.428, 9.982, 7.836], [6.217, 9.464, 9.453], [2.411, 5.893, 9.647], [5.95, 7.187, 5.349], [5.135, 4.683, 6.344], [7.727, 2.616, 2.056], [1.316, 0.665, 5.821], [0.387, 1.915, 10.486], [7.277, 9.37, 3.135], [10.986, 1.66, 4.168], [8.646, 8.487, 9.962], [11.176, 11.291, 11.452], [9.102, 4.075, 6.947], [3.587, 10.382, 9.677], [4.922, 9.603, 0.316], [9.302, 1.769, 10.772], [0.064, 10.505, 2.4], [8.189, 0.609, 6.365], [3.661, 11.091, 6.014], [5.11, 2.34, 1.68], [1.997, 3.383, 9.265], [5.778, 0.368, 7.296], [4.387, 4.432, 8.823], [8.615, 9.531, 5.35], [2.588, 10.477, 1.364], [1.768, 5.837, 1.474], [9.868, 8.742, 3.145], [6.745, 1.452, 11.335], [0.064, 4.567, 5.548], [8.138, 11.049, 10.181], [11.148, 9.378, 9.544], [9.12, 5.295, 0.334]], "Si": [[7.373, 6.416, 5.353], [2.8, 4.643, 8.701], [5.434, 5.176, 7.862], [1.584, 11.016, 2.543], [10.89, 9.091, 1.961], [10.069, 5.527, 10.563], [7.816, 9.719, 9.335], [6.582, 1.666, 1.464], [0.228, 2.106, 2.76], [1.997, 8.137, 6.891], [4.909, 3.681, 2.582], [3.914, 9.482, 1.562], [10.2, 8.504, 10.489], [6.062, 3.779, 5.383], [2.662, 7.466, 9.833], [1.882, 7.413, 1.24], [8.934, 10.662, 6.458], [8.506, 8.742, 3.954], [0.921, 5.408, 6.695], [7.053, 1.37, 7.232], [1.958, 4.273, 1.814], [10.687, 1.304, 11.482], [8.37, 5.217, 7.87], [7.897, 1.15, 10.25], [11.235, 1.048, 5.671], [2.172, 10.813, 5.521], [4.755, 9.409, 10.177], [6.162, 10.547, 3.246], [5.008, 7.766, 6.541], [1.009, 3.404, 10.554], [10.675, 3.811, 6.769], [5.228, 10.806, 6.198]]}}, "run_times": ["melt and quench on the learned potential PET-MAD-S 1.6, 6 runs (101 atoms): 3,214 to 5,083 s each on 4 vCPUs (AMD EPYC, Intel Xeon).", "r²SCAN+rVV10 relaxation in VASP, 6 runs (101 atoms): 247 to 769 s each on 16 vCPUs (AMD EPYC, Intel Xeon).", "r²SCAN response to a field in VASP, 4 runs (101 atoms): 1,118 to 2,507 s each on 16 vCPUs (AMD EPYC, Intel Xeon).", "r²SCAN+rVV10 force constants in VASP, 4 runs (101 atoms): 658 to 1,329 s each on 16 vCPUs (AMD EPYC, Intel Xeon).", "r²SCAN+rVV10 elastic constants in VASP, 6 runs (101 atoms): 720 to 1,443 s each on 16 vCPUs (AMD EPYC, Intel Xeon).", "HSE06 levels in VASP, 4 runs (101 atoms): 160 to 276 s each on 16 vCPUs (AMD EPYC, Intel Xeon).", "r²SCAN optical spectrum in VASP, 4 runs (101 atoms): 539 to 1,358 s each on 16 vCPUs (AMD EPYC, Intel Xeon).", "r²SCAN response to a field in VASP (again, by damped steps, as the Born charges had missed their sum rule), 2 runs (101 atoms): 1,248 to 1,991 s each on 16 vCPUs (AMD EPYC)."]}